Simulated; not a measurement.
{"formula": "Ti3TaSe8", "space_group": "R-3m", "property": "electric field gradients and quadrupole couplings", "method": {"name": "r²SCAN+rVV10", "program": "dft", "known_error": "In our tests on 74 crystals, 83 quadrupole couplings of various elements lay typically 10% from the measured ones, and within 25% four times in five, though small ones can be far off."}, "notes": ["The gradients are for atoms at rest. Vzz is the tensor's principal value of largest size. A coupling is the size of eQVzz/h, for the isotope's tabulated quadrupole moment Q (Stone, IAEA, INDC(NDS)-0833, 2021). A site's number counts its element's sites in the structure's order.", "Spin–orbit coupling is left out, which can move the gradients at and beside Ta. In our tests it moved some heavy elements' by next to nothing, and Bi's in Bi₂Se₃ by over half."], "caution": "Some of these results are doubtful; see the notes after them.", "values": {"sites": {"Ti": {"Vzz_1e21_V_per_m2": -2.79, "asymmetry": 0.35, "Vzz_axis": "along c", "isotope": "49Ti", "quadrupole_coupling_size_MHz": 16.7, "highest_NQR_line_MHz": 3.53}, "Ta": {"Vzz_1e21_V_per_m2": -13.5, "asymmetry": 0.0, "isotope": "181Ta", "quadrupole_coupling_size_MHz": 1037, "highest_NQR_line_MHz": 222}, "Se1": {"Vzz_1e21_V_per_m2": -3.78, "asymmetry": 0.0}, "Se2": {"Vzz_1e21_V_per_m2": -3.84, "asymmetry": 0.03}}}, "structure": {"cell": {"a": 7.054, "c": 18.938}, "sites": [["Ti", "9d", 0.5, 0, 0.5], ["Ta", "3b", 0, 0, 0.5], ["Se", "6c", 0, 0, 0.2476], ["Se", "18h", 0.1657, 0.8343, 0.0843]], "relaxed_in": "r²SCAN+rVV10", "starting_structure": "a calculated one from the Alexandria database"}, "ground_state": {"method": "r²SCAN+rVV10", "program": "dft", "energy_above_hull_meV_per_atom": 8, "magnetic_order": "none"}, "notes_on_the_results": {"notes": ["At Ta, Se1 and Se2, a coarser mesh of k-points may change the gradient by up to a quarter, or by 0.04 × 10²¹ V/m² where it is small.", "The remaining notes are on the crystal's structure and ground state.", "The crystal's relaxation began in space group C2/m with 12 atoms in the primitive cell, and ended within 0.03 Å of the higher symmetry of space group R-3m."]}, "run_times": {"this_property": ["r²SCAN+rVV10 single point with electric field gradients, 2 runs (12 atoms): 23 s (336 k-points) and 39 s (9×9×9 k-mesh) on 16 vCPUs (AMD EPYC)."]}}